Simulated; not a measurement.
{"property": "core-level binding energies and their shifts (XPS)", "molecule": "Zr(NEtMe)4", "molecule_name": "tetrakis(ethylmethylamido)zirconium", "structure_from": "One conformer of a single free molecule, which r²SCAN+rVV10 in our DFT code relaxed from the learned potential OrbMol's. Some such vapours are largely dimers, and some of these compounds may never have been made.", "series": ["Core levels of compounds of Zr, as free molecules, changing the ligands", "Core levels of the compounds M(NEtMe)4, as free molecules, changing the central atom M"], "definition": "A binding energy is the energy that takes one electron out of that atom's core shell, with the other electrons relaxed and the nuclei held, as in the main line of an X-ray photoelectron spectrum (XPS). It counts from the vacuum level. A shift is this line less the other, so that a positive one is a higher binding energy. Its initial-state part is the change in the depth of the shell's Kohn–Sham level without a hole, and its final-state part is the rest, which is negative where the hole is better screened. Satellites, multiplets and vibrations are left out.", "method": "Plane-wave PAW DFT in VASP 6.6.1, in r²SCAN, HSE06, RPBE and PBEsol, all on that one structure, with a cutoff of 450 eV, real-space projectors, Gaussian smearing of 0.05 eV and a cube 20 Å wide, with the Coulomb kernel cut off. The PAW files are Zr_sv, C, N_GW and H. Each energy is the difference of two self-consistent total energies, with and without the hole (ΔSCF). The hole is spherical and has no spin, and the rest of the core is frozen. The runs have no spin. The electron leaves the molecule. With a hole the bands' fillings are held, with few or no empty bands, so VASP's warnings of too few bands and of their order are expected. The energy is minimised until a step gains under 3 meV, or for at most 40 steps (twice, if those still gain over 30), in PBEsol from the ground state's orbitals, and then in each other functional from the last one's. That aims at the state which grows out of the ground state, though where the hole pulls an empty level down, electrons can drift into it. Charges are Bader's, from critic2, and count the hole's own. They're only a rough guide to a shift, since a hole makes its atom's basin swell, and the border between two atoms of one element moves easily.", "scale": "The calculation gives only differences, so each functional is made to match one measured line of each element, which no shift depends on: Zr 3d5/2 at 178.8 eV from the Fermi level in zirconium (as given by the X-Ray Data Booklet), with HSE06 made to match r²SCAN on ZrCl4 gas instead; C 1s at 290.84 eV in CH4 gas (as given by Wang and Chong, 2025); N 1s at 405.52 eV in NH3 gas (as given by Jana and Herbert, 2023). ", "known_errors": "Our lab check was on free molecules. r²SCAN missed 90 measured shifts between two gases or two atoms of one by 0.14 eV on average, or 7% of their mean size (HSE06 by 0.16 eV, RPBE by 0.21 eV and PBEsol by 0.17 eV), and by 0.8 at most, and had the right sign in 86 of the 86 of 0.2 eV or more. That met our own marks. It didn't cover all of this molecule's elements. A transition metal's own line in a compound is less sure: r²SCAN missed 6 measured shifts of Ti, Cr, Fe and Co between gases by 0.45 eV on average, or 18% (HSE06 by 0.30 eV). The scale of Zr is set in a metallic crystal, and carries over to other materials less well. On such scales r²SCAN's binding energies of gases were off from measurements by -0.1 to +0.1 eV for Sn, -1.2 to -0.3 eV for Ti, -1.1 to -0.3 eV for Cr, +0.3 to +0.4 eV for Fe and +0.2 to +0.9 eV for Co (at most 0.3%), and no other element was tested. A distance between such a line and another element's has that error too, and shifts between like compounds should be surer. On the molecules by which we chose the PAW files, r²SCAN's shifts differed on average from those of all-electron PySCF, whose whole core relaxes, by 0.05 eV for Zr (2%; 4 molecules; 0.05 eV in the final-state part alone), 0.05 eV for C (1%; 10 molecules; 0.03 eV in the final-state part alone) and 0.04 eV for N (1%; 8 molecules; 0.02 eV in the final-state part alone). A line also depends on its structure: bonds 0.02 Å shorter moved one molecule's Hf 4f by 0.22 eV.", "lines": [{"line": "Zr 3d5/2", "atom": "Zr1", "which_is": "Zr bonded to 4 N", "atoms_like_it_with_itself": 1, "bond_lengths_ang": {"N": [2.05, 2.06, 2.06, 2.07]}, "binding_energy_eV": {"r²SCAN": 185.15, "HSE06": 185.15, "RPBE": 184.95, "PBEsol": 184.87}, "shifts": [{"from": "free ZrCl4's Zr bonded to 4 Cl", "eV": {"r²SCAN": -4.2, "HSE06": -4.2, "RPBE": -4.04, "PBEsol": -4.09}, "initial-state_part_in_r²SCAN_eV": -3.67, "final-state_part_in_r²SCAN_eV": -0.53}], "in_r²SCAN": {"bader_charge_without_and_with_the_hole_e": [2.33, 2.23]}}, {"line": "C 1s", "atom": "C2", "which_is": "C bonded to 3 H and C", "atoms_like_it_with_itself": 4, "bond_lengths_ang": {"H": [1.09, 1.09, 1.09], "C": [1.52]}, "binding_energy_eV": {"r²SCAN": 290.08, "HSE06": 290.09, "RPBE": 290.04, "PBEsol": 290.08}, "shifts": [{"from": "free CH4's C bonded to 4 H", "eV": {"r²SCAN": -0.76, "HSE06": -0.75, "RPBE": -0.8, "PBEsol": -0.76}, "initial-state_part_in_r²SCAN_eV": 0.11, "final-state_part_in_r²SCAN_eV": -0.87}], "in_r²SCAN": {"bader_charge_without_and_with_the_hole_e": [0.09, -1.1]}}, {"line": "C 1s", "atom": "C3", "which_is": "C bonded to 2 H, N and C", "atoms_like_it_with_itself": 4, "bond_lengths_ang": {"H": [1.1, 1.1], "N": [1.44], "C": [1.52]}, "binding_energy_eV": {"r²SCAN": 290.78, "HSE06": 290.82, "RPBE": 290.7, "PBEsol": 290.8}, "shifts": [{"from": "free CH4's C bonded to 4 H", "eV": {"r²SCAN": -0.06, "HSE06": -0.02, "RPBE": -0.14, "PBEsol": -0.04}, "initial-state_part_in_r²SCAN_eV": 1.07, "final-state_part_in_r²SCAN_eV": -1.13}], "in_r²SCAN": {"bader_charge_without_and_with_the_hole_e": [0.44, -0.71]}}, {"line": "N 1s", "atom": "N4", "which_is": "N bonded to 2 C and Zr", "atoms_like_it_with_itself": 4, "bond_lengths_ang": {"C": [1.45, 1.45], "Zr": [2.05]}, "binding_energy_eV": {"r²SCAN": 402.65, "HSE06": 402.67, "RPBE": 402.59, "PBEsol": 402.83}, "shifts": [{"from": "free NH3's N bonded to 3 H", "eV": {"r²SCAN": -2.87, "HSE06": -2.85, "RPBE": -2.93, "PBEsol": -2.69}, "initial-state_part_in_r²SCAN_eV": -0.44, "final-state_part_in_r²SCAN_eV": -2.43}], "in_r²SCAN": {"bader_charge_without_and_with_the_hole_e": [-1.32, -1.21]}}, {"line": "C 1s", "atom": "C5", "which_is": "C bonded to 3 H and N", "atoms_like_it_with_itself": 4, "bond_lengths_ang": {"H": [1.1, 1.1, 1.1], "N": [1.45]}, "binding_energy_eV": {"r²SCAN": 290.72, "HSE06": 290.74, "RPBE": 290.63, "PBEsol": 290.69}, "shifts": [{"from": "free CH4's C bonded to 4 H", "eV": {"r²SCAN": -0.12, "HSE06": -0.1, "RPBE": -0.21, "PBEsol": -0.15}, "initial-state_part_in_r²SCAN_eV": 0.96, "final-state_part_in_r²SCAN_eV": -1.08}], "in_r²SCAN": {"bader_charge_without_and_with_the_hole_e": [0.39, -0.72], "range_of_the_like_atoms'_initial-state_shifts_from_this_one_eV": [0.0, 0.17]}}], "agreement_of_the_functionals": {"shifts_whose_sign_they_agree_on": 3, "shifts_whose_sign_they_disagree_on": 0, "other_shifts_within_0.1_eV_of_zero_in_one_or_more": 2, "their_mean_span": "0.14 eV, or 9% of the shifts' mean size"}, "structure": {"about": "In Å. The atoms with lines are numbered.", "atoms": ["Zr1 0.00 0.00 0.00", "C2 1.92 3.01 0.47", "C3 1.37 2.85 -0.93", "N4 1.02 -0.11 1.78", "C5 -2.55 -0.73 1.46", "C -4.04 0.24 -1.07", "C -3.01 0.97 -0.21", "N -2.02 0.09 0.39", "H -3.55 -0.29 -1.89", "H -4.61 -0.49 -0.49", "H -4.76 0.95 -1.50", "H -3.54 1.53 0.58", "H -2.50 1.71 -0.82", "H -1.73 -1.27 1.96", "H -3.05 -0.12 2.23", "H -3.26 -1.49 1.12", "C 1.83 -2.17 2.93", "C 2.16 -0.94 2.09", "C 0.54 0.67 2.91", "H 1.11 -2.81 2.40", "H 1.40 -1.90 3.89", "H 2.73 -2.76 3.13", "H 2.93 -0.34 2.61", "H 2.61 -1.28 1.15", "H 0.21 0.04 3.75", "H -0.32 1.28 2.62", "H 1.32 1.35 3.29", "C -1.33 -3.19 -0.74", "C -0.02 -2.93 -1.46", "N 0.57 -1.66 -1.09", "C 1.86 -1.48 -1.73", "H -1.17 -3.22 0.35", "H -1.75 -4.15 -1.04", "H -2.06 -2.41 -0.96", "H 0.69 -3.75 -1.23", "H -0.18 -2.98 -2.55", "H 2.29 -0.50 -1.47", "H 1.80 -1.52 -2.83", "H 2.59 -2.25 -1.42", "N 0.52 1.69 -1.06", "C -0.05 1.58 -2.39", "H 2.56 3.89 0.54", "H 2.49 2.13 0.77", "H 1.10 3.13 1.19", "H 2.20 2.79 -1.65", "H 0.80 3.76 -1.21", "H 0.72 1.52 -3.18", "H -0.71 2.43 -2.64", "H -0.66 0.67 -2.49"]}, "run_times": ["the ground state of a molecule in VASP, in PBEsol and then RPBE and then r²SCAN and then HSE06 (49 atoms): 758 s on 16 vCPUs (AMD EPYC).", "a core hole of a molecule in VASP, in PBEsol and then RPBE and then r²SCAN and then HSE06, 5 runs (49 atoms): 424 to 797 s each on 16 vCPUs (AMD EPYC, Intel Xeon)."]}